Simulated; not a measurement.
{"formula": "Sr5CaS6", "space_group": "C2/m", "property": "infrared spectrum", "method": {"name": "r²SCAN+rVV10, from the harmonic vibrations at Γ and the Born charges, with the response to a field in r²SCAN", "program": "dft", "known_error": "In our tests of r²SCAN on 200 measured infrared and Raman lines of 41 crystals, half of the frequencies were within 1.6% and nine in ten within 7%, soft ones worst, but no intensity was compared with a measurement."}, "notes": ["By symmetry, the optical modes are 7Ag + 8Bg, seen in Raman spectra alone; and 7Au + 11Bu, seen in infrared spectra alone.", "Only a few kinds of bond are examined in naming a mode's motion, so it may also stretch others.", "The lines are at their harmonic, transverse frequencies. Stability away from Γ wasn't calculated. Intensities are areas, averaged over directions and for a mole of the formula as it's written. A relative one has the largest as 100, and is null where symmetry forbids the line. Brackets give the direction of the field that is absorbed. Only the main shares of the kinetic energy are given.", "The remaining notes are on the crystal's structure and ground state.", "The gap in r²SCAN+rVV10 is typically 20 to 30% too narrow, by our tests."], "caution": "Some of these results are doubtful; see the notes after them.", "structure": {"cell": {"a": 7.303, "b": 12.649, "c": 7.301, "beta": 109.48}, "sites": [["Sr", "2a", 0, 0, 0], ["Sr", "4g", 0, 0.3329, 0], ["Sr", "4h", 0, 0.1665, 0.5], ["Ca", "2d", 0, 0.5, 0.5], ["S", "4i", 0.2562, 0, 0.7451], ["S", "8j", 0.2448, 0.3371, 0.7457]], "relaxed_in": "r²SCAN+rVV10", "starting_structure": "a calculated one from the Alexandria database"}, "values": {"infrared_active_lines": 18, "strongest_line_cm-1": 183, "its_intensity_km_per_mol": 824, "total_intensity_km_per_mol": 4359, "highest_polar_longitudinal_frequency_cm-1": 304, "lines": [{"frequency_cm-1": 108, "symmetry": "Bg", "relative_intensity": null, "raman_active": true, "kinetic_energy": "Sr 95%"}, {"frequency_cm-1": 108, "symmetry": "Bu (⊥ b)", "relative_intensity": 0, "raman_active": false, "kinetic_energy": "Sr 94%"}, {"frequency_cm-1": 111, "symmetry": "Bu (⊥ b)", "relative_intensity": 0, "raman_active": false, "kinetic_energy": "Sr 95%"}, {"frequency_cm-1": 111, "symmetry": "Au (∥ b)", "relative_intensity": 0, "raman_active": false, "kinetic_energy": "Sr 97%"}, {"frequency_cm-1": 114, "symmetry": "Bg", "relative_intensity": null, "raman_active": true, "kinetic_energy": "Sr 94%"}, {"frequency_cm-1": 115, "symmetry": "Ag", "relative_intensity": null, "raman_active": true, "kinetic_energy": "Sr 91%"}, {"frequency_cm-1": 119, "symmetry": "Bg", "relative_intensity": null, "raman_active": true, "kinetic_energy": "Sr 88%"}, {"frequency_cm-1": 124, "symmetry": "Bu (⊥ b)", "relative_intensity": 0, "raman_active": false, "kinetic_energy": "Sr 79%, Ca 17%"}, {"frequency_cm-1": 129, "symmetry": "Au (∥ b)", "relative_intensity": 0, "raman_active": false, "kinetic_energy": "Sr 78%"}, {"frequency_cm-1": 136, "symmetry": "Bu (⊥ b)", "relative_intensity": 0, "raman_active": false, "kinetic_energy": "Sr 53%, Ca 35%"}, {"frequency_cm-1": 149, "symmetry": "Ag", "relative_intensity": null, "raman_active": true, "kinetic_energy": "Sr 98%"}, {"frequency_cm-1": 150, "symmetry": "Bg", "relative_intensity": null, "raman_active": true, "kinetic_energy": "Sr 95%"}, {"frequency_cm-1": 168, "symmetry": "Bu (⊥ b)", "relative_intensity": 29, "raman_active": false, "kinetic_energy": "Sr 36%, S 34%, Ca 30%"}, {"frequency_cm-1": 170, "symmetry": "Au (∥ b)", "relative_intensity": 27, "raman_active": false, "kinetic_energy": "Sr 40%, Ca 34%, S 26%"}, {"frequency_cm-1": 176, "symmetry": "Bg", "relative_intensity": null, "raman_active": true, "kinetic_energy": "S 97%"}, {"frequency_cm-1": 179, "symmetry": "Ag", "relative_intensity": null, "raman_active": true, "kinetic_energy": "S 98%"}, {"frequency_cm-1": 183, "symmetry": "Bu (⊥ b)", "relative_intensity": 100, "raman_active": false, "kinetic_energy": "S 64%, Sr 33%", "motion": "stretches Sr–S"}, {"frequency_cm-1": 193, "symmetry": "Au (∥ b)", "relative_intensity": 100, "raman_active": false, "kinetic_energy": "S 52%, Ca 43%", "motion": "stretches Ca–S"}, {"frequency_cm-1": 193, "symmetry": "Bu (⊥ b)", "relative_intensity": 93, "raman_active": false, "kinetic_energy": "Ca 47%, S 46%", "motion": "stretches Ca–S"}, {"frequency_cm-1": 204, "symmetry": "Bu (⊥ b)", "relative_intensity": 12, "raman_active": false, "kinetic_energy": "Ca 39%, S 32%, Sr 30%", "motion": "stretches Ca–S and Sr–S"}, {"frequency_cm-1": 205, "symmetry": "Bg", "relative_intensity": null, "raman_active": true, "kinetic_energy": "S 98%", "motion": "stretches Sr–S"}, {"frequency_cm-1": 207, "symmetry": "Ag", "relative_intensity": null, "raman_active": true, "kinetic_energy": "S 98%", "motion": "stretches Sr–S"}, {"frequency_cm-1": 210, "symmetry": "Bu (⊥ b)", "relative_intensity": 45, "raman_active": false, "kinetic_energy": "S 67%, Sr 18%, Ca 15%", "motion": "stretches Sr–S"}, {"frequency_cm-1": 212, "symmetry": "Au (∥ b)", "relative_intensity": 40, "raman_active": false, "kinetic_energy": "S 90%", "motion": "stretches Sr–S"}, {"frequency_cm-1": 219, "symmetry": "Bu (⊥ b)", "relative_intensity": 30, "raman_active": false, "kinetic_energy": "S 88%", "motion": "stretches Sr–S"}, {"frequency_cm-1": 219, "symmetry": "Bg", "relative_intensity": null, "raman_active": true, "kinetic_energy": "S 90%", "motion": "stretches Sr–S"}, {"frequency_cm-1": 222, "symmetry": "Bu (⊥ b)", "relative_intensity": 41, "raman_active": false, "kinetic_energy": "S 87%", "motion": "stretches Sr–S"}, {"frequency_cm-1": 225, "symmetry": "Ag", "relative_intensity": null, "raman_active": true, "kinetic_energy": "S 99%"}, {"frequency_cm-1": 229, "symmetry": "Bg", "relative_intensity": null, "raman_active": true, "kinetic_energy": "S 88%", "motion": "stretches Sr–S"}, {"frequency_cm-1": 234, "symmetry": "Au (∥ b)", "relative_intensity": 10, "raman_active": false, "kinetic_energy": "S 98%", "motion": "stretches Sr–S"}, {"frequency_cm-1": 239, "symmetry": "Au (∥ b)", "relative_intensity": 0, "raman_active": false, "kinetic_energy": "S 97%", "motion": "stretches Sr–S"}, {"frequency_cm-1": 239, "symmetry": "Ag", "relative_intensity": null, "raman_active": true, "kinetic_energy": "S 96%", "motion": "stretches Sr–S"}, {"frequency_cm-1": 258, "symmetry": "Ag", "relative_intensity": null, "raman_active": true, "kinetic_energy": "S 100%", "motion": "stretches Sr–S"}]}, "ground_state": {"method": "r²SCAN+rVV10", "program": "dft", "energy_above_hull_meV_per_atom": 10, "magnetic_order": "none"}, "notes_on_the_results": {"notes": ["The second strongest line, at 193 cm⁻¹, is 100% as strong as the strongest, so a small error could make them change places.", "The Born charges, as means over directions and each element's atoms, are 2.36 for Sr, 2.33 for Ca and −2.35 for S."]}, "run_times": {"this_property": ["r²SCAN+rVV10 finite-difference Γ-point phonons with their ground state (12 atoms, 36 k-points): 62 s on 16 vCPUs (Intel Xeon).", "r²SCAN DFPT permittivity and Born charges with their ground state (12 atoms, 36 k-points, further k-points of its own for the field's response): 20 s on 16 vCPUs (AMD EPYC).", "Together these used 22 vCPU-minutes."]}}